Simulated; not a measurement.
{"formula": "Y5Cu2Au", "space_group": "I4/mcm", "property": "Bader charges", "method": {"name": "r²SCAN, with Bader's analysis of the density", "program": "our DFT code", "known_error": "In our tests on over 100 crystals, our DFT code's and VASP's mean charges of an element differed by 0.01 e in the median, and by about 0.3 e at most, in perchlorates, where our DFT code's match a calculation with all the electrons."}, "notes": ["Sites are numbered by element in the order of the structure's list, and are given only where an element's atoms differ by 0.05 e or more.", "A Bader charge is not an oxidation state: in a salt it's usually smaller, and in an alloy it also counts how the atoms share the space.", "Our own script averages the atoms' charges, and gives any maximum of the density on a bond between two like atoms of a non-metal or metalloid to those atoms.", "Electrons between the atoms, as in an electride, count as an atom's unless the density has a maximum there.", "The values leave out spin–orbit coupling."], "caution": "The crystal's structure or ground state is in some doubt; see the notes after the results.", "values": {"mean_charges_e": {"Y": 1.33, "Cu": -1.86, "Au": -2.96}, "charges_of_unlike_sites_e": {"Y1": 1.22, "Y2": 1.36}, "mean_basin_volumes_Å3": {"Y": 19.6, "Cu": 28.3, "Au": 42.4}}, "structure": {"cell": {"a": 7.157, "c": 15.392}, "sites": [["Y", "4c", 0, 0, 0], ["Y", "16l", 0.1711, 0.6711, 0.1482], ["Cu", "8h", 0.3796, 0.8796, 0], ["Au", "4a", 0, 0, 0.25]], "relaxed_in": "r²SCAN", "starting_structure": "a calculated one from the Alexandria database"}, "ground_state": {"method": "r²SCAN", "program": "our DFT code", "energy_above_hull_meV_per_atom": 48, "magnetic_order": "ferromagnetic", "kind_of_order_is_decided_in_this_method": false}, "notes_on_the_results": {"notes": ["The remaining notes are on the crystal's structure and ground state.", "The magnetic order is undecided, since the lowest states are too close to rank with confidence. DFT often gives a metal weak moments that the real one lacks, so this one's may not be real."]}, "run_times": {"this_property": ["Our DFT code, r²SCAN single point with Bader charges (16 atoms, 245 k-points, spin-polarised): 51 s on 16 vCPUs (AMD EPYC)."]}}